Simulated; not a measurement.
{"formula": "SrBi2Te4", "space_group": "Cmcm", "property": "orbital make-up of the electronic states", "method": {"name": "r²SCAN+rVV10, with Löwdin's projections of the states", "program": "our DFT code", "known_error": "In our tests on 61 crystals, our DFT code and VASP agreed within 0.05 eV on a centre and 1 point on a share nine times in ten, but another choice of orbitals often changes a share by 10 to 60% of itself, and typically moves a centre by 0.1 eV, or by 0.3 for an early metal's d and 0.7 for a metal's p."}, "notes": ["Our DFT code projects the states on free atoms' orbitals, made orthogonal by Löwdin's method, and our own script averages over energy, so counts and shares are approximate.", "A shell's centre is the mean energy of the middle 80% of its filled states, over all its element's atoms, and its marks are the means around their 10% and 90% points. Its count includes its share of the bonds, so a formally empty shell has one too.", "Energies are from the valence-band top, and states are counted down to −17 eV. A shell may have gaps between its marks, so its centre is a mean and needn't be a level. Weight in a distant band can pull a mark far out, and the centre too.", "The shares of the highest filled and the lowest empty state are means over any states that are degenerate with them. Those within 0.3 eV can differ, since a flatter band nearby can outweigh that state.", "The rest of the states lies in shells that aren't named, such as most elements' outer s, or in no orbital, as between the atoms. Most metals' empty p shells aren't projected on, so their neighbours' counts and shares take in part of that weight.", "The empty d shell of Sr is projected on for the shares, and not for the counts.", "The d shell of Sr is wide enough to take in part of the neighbours' states, so its weight in the filled states can be too high.", "These states are calculated without spin–orbit coupling, which would split Bi 6p and Te 5p, and could mix or swap the make-up of the band edges.", "The remaining notes are on the crystal's structure and ground state.", "Without spin–orbit coupling, the gap in r²SCAN+rVV10 of a compound of Pb, Bi or Po can be far wider than the real one, as it is in PbTe and Bi₂Te₃.", "With spin–orbit coupling a gap in r²SCAN+rVV10 is usually too narrow, so it needn't be nearer the real one than the gap without."], "structure": {"cell": {"a": 4.457, "b": 14.616, "c": 15.355}, "sites": [["Sr", "4c", 0, 0.1139, 0.25], ["Bi", "8f", 0, 0.3652, 0.0709], ["Te", "4a", 0, 0, 0], ["Te", "4c", 0, 0.4533, 0.25], ["Te", "8f", 0, 0.2745, 0.6167]], "relaxed_in": "r²SCAN+rVV10", "starting_structure": "a calculated one from the Alexandria database"}, "values": {"filled_shells": {"Bi 6s": {"electrons_per_atom": 2.0, "centre_eV": -10.68, "lower_mark_eV": -12.6, "upper_mark_eV": -4.3}, "Bi 6p": {"electrons_per_atom": 2.5, "centre_eV": null, "lower_mark_eV": null, "upper_mark_eV": -1.8}, "Te 5s": {"electrons_per_atom": 1.8, "centre_eV": -10.33, "lower_mark_eV": -12.0, "upper_mark_eV": -8.1}, "Te 5p": {"electrons_per_atom": 4.7, "centre_eV": -1.8, "lower_mark_eV": -4.0, "upper_mark_eV": -0.5}}, "shares_within_0.3_eV_of_the_valence_band_top_percent": {"Te 5p": 89, "Bi 6s": 4, "Sr 4d": 3, "Bi 6p": 1, "the rest": 1}, "shares_within_0.3_eV_of_the_conduction_band_bottom_percent": {"Bi 6p": 62, "Te 5p": 21, "Te 5s": 10, "Sr 4d": 3, "Bi 6s": 1, "the rest": 4}, "shares_of_the_highest_filled_state_percent": {"Te 5p": 92, "Bi 6s": 6, "the rest": 1}, "shares_of_the_lowest_empty_state_percent": {"Bi 6p": 70, "Te 5s": 16, "Te 5p": 10, "Bi 6s": 1, "the rest": 3}}, "ground_state": {"method": "r²SCAN+rVV10", "program": "our DFT code", "energy_above_hull_meV_per_atom": 74, "magnetic_order": "none"}, "notes_on_the_results": {"notes": ["Part of Bi 6p lies far down, among the s bands, which pull its lower mark down to −9.2 eV, and can pull its centre too, which comes out at −3.63 eV, so neither is given as a value.", "The remaining notes are on the crystal's structure and ground state.", "Spin–orbit coupling takes the ground state's density of states at the Fermi level from 0.00 to 0.03 per eV per atom."]}, "run_times": {"this_property": ["Our DFT code, r²SCAN+rVV10 single point with density of states, 2 runs (14 atoms, 147 k-points, 676-point k-mesh for the density of states): 64 to 70 s each on 16 vCPUs (AMD EPYC).", "Of these, the runs added for the analysis of the shells (methods run: r²SCAN+rVV10) used 17 vCPU-minutes.", "Of these, the runs added for the analysis of the band edges (methods run: r²SCAN+rVV10) used 19 vCPU-minutes.", "A calculation may also rest on runs that weren't added for it."]}}